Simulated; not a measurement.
{"formula": "Ca4RhPd2", "space_group": "R-3m", "property": "optical response and colour of a metal", "method": {"name": "r²SCAN", "program": "dft", "known_error": "In our tests on 21 metals, its reflectance near 633 nm missed the measured one by 4 percentage points in the median, but by 19 to 28 in copper, TiN and AuAl₂, and in an earlier test by 38 in VN."}, "notes": ["The spectrum is that of independent particles, without local fields or spin–orbit coupling. The free electrons' damping isn't calculated, but taken as 0.1 eV. The transitions between bands are smeared by 0.1 eV, and their lifetimes, which would smooth peaks and dips, are left out.", "A reflectance is a flat surface's at normal incidence, and the colour is that of its mirror reflection in daylight. They and ε are means over polarisations. The film is free-standing and has that mean ε, and the sunlight is AM1.5G. The sphere is far smaller than the wavelength, and a value for a range is a mean over photon energy.", "The lowest plasmon is taken as the first energy at which ε₁ rises through zero with an ε₂ under 2, or under 5 if that zero is sharp. The strongest peak of energy loss can lie far higher. Over 8 eV ε₁ often grazes zero, so the plasmon can be many eV wide, and another zero could have counted. Its energy hasn't been tested against measurement."], "structure": {"cell": {"a": 4.93, "c": 24.09}, "sites": [["Ca", "6c", 0, 0, 0.1225], ["Ca", "6c", 0, 0, 0.3731], ["Rh", "3a", 0, 0, 0], ["Pd", "6c", 0, 0, 0.2519]], "relaxed_in": "r²SCAN", "starting_structure": "a calculated one from the Alexandria database"}, "values": {"unscreened_plasma_energy_of_free_electrons_eV": 2.73, "least_unscreened_plasma_energy_over_polarisations_eV": 2.62, "polarisation_of_plasmon_and_onset": "none, as they are those of the mean ε", "lowest_plasmon_eV": 9.77, "interband_onset_eV": null, "reflectance_percent": {"450 nm": 53, "550 nm": 65, "633 nm": 64, "650 nm": 65}, "permittivity_at_633_nm": {"ε1": -9.2, "ε2": 13}, "interband_ε2": {"0.5 eV": 38, "0.75 eV": 74, "1 eV": 50, "1.25 eV": 26, "1.5 eV": 22, "2 eV": 12, "3 eV": 4.1, "5 eV": 4.3}, "plasmonic_quality_−ε1/ε2_at_633_nm": 0.71, "colour_CIELAB": {"L*": 84, "a*": -4, "b*": 9, "C*": 10}, "sunlight_absorbed_by_an_opaque_piece_percent": 37, "daylight_through_a_10_nm_film_percent": 38, "width_of_hyperbolic_range_eV": 0.0, "absorption_of_a_small_sphere_in_water_um2_per_um3": {"400 to 700 nm": 38, "700 to 1350 nm": 5.3}, "mean_interband_ε2_from_800_to_2500_nm": 44}, "ground_state": {"method": "r²SCAN", "program": "dft", "energy_above_hull_meV_per_atom": 56, "magnetic_order": "none"}, "notes_on_the_results": {"notes": ["The free electrons' plasma energy is 2.73 eV (2.8 across c and 2.6 along c). The mean ε₁ first rises through zero at 0.34 eV, but with an ε₂ of 42 that is too damped to count as a plasmon. The lowest zero that is sharp, or has little loss, is the plasmon at 9.77 eV. By axis, the lowest plasmons are: none under 8 eV (a zero at 0.36 eV is too damped) across c and 4.66 eV (a zero at 0.32 eV is too damped) along c.", "Up to 8 eV, the mean ε₂ of the transitions between bands has local peaks of 77 at 0.8 eV, 5.7 at 5.7 eV and 4.7 at 6.8 eV. It is already over 1 at 0.3 eV, the lowest energy that is looked at, so no onset is given. A clear window, in which it stays under 1 just above the plasmon, is looked for only where the plasmon lies under 5 eV.", "At 633 nm, depending on the polarisation, it reflects 66% across c and 60% along c, a contrast of 6 points.", "Between 0.5 and 5 eV, a small sphere of it in water absorbs with its most prominent peak at 4.60 eV, where its cross-section for each volume is 75 μm² per μm³ and ε is −0.33 + 3.4i. The sphere's plasmon needs ε₁ near −3.5 and a small ε₂.", "From 3.65 eV to 4.07 eV, ε₁ is negative for one polarisation and positive for another, and that is the widest of several such stretches. But to count as hyperbolic it has to be larger in size than ε₂ in both, and no such range is 0.05 eV wide. Within that stretch it comes nearest at 3.80 eV, where ε is −0.41 + 4.5i across c and 0.42 + 4.2i along c."]}, "run_times": {"this_property": ["r²SCAN single point with independent-particle optics (7 atoms, 392 k-points, 130 bands, k·p interpolation between the k-points): 79 s on 4 vCPUs (AMD EPYC)."]}}